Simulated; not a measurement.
{"formula": "Ag2W2O7", "space_group": "P-1", "property": "point defect", "of": {"defect": "Tb on Ag's site", "site": ["Ag", "2i", 0.2237, 0.835, 0.539]}, "method": {"name": "r²SCAN supercell at one k-point, searched from several starting structures in PBEsol, corrected for its size, and set against HSE06's band edges, with the 4f electrons of Tb held in the core, as many as Tb³⁺ has", "program": "VASP 6.6.1, with our DFT code for the band edges and the permittivity, and pydefect 0.10.1 for the correction", "known_error": "This sort of defect wasn't checked systematically, but donors' levels deeper than 0.1 eV were 0.4 eV from measured ones on average, and anion vacancies' 0.6 eV; any level at which the 4f shell of Tb gains or loses an electron is missing, and so is any charge that needs one; formation energies were 0.5 eV off for Schottky and Frenkel pairs, nearly all in halides, and a like calculation of neutral oxygen vacancies was 0.8 eV off."}, "notes": ["Charges from +2 to 0 were calculated, in a supercell of 88 atoms whose images lie 10.1 Å apart. There, at one mean-value k-point, away from Γ, VASP relaxed twelve defect structures with PBEsol, and then, with r²SCAN, the best at each charge that the defect held. A relaxation stops, often at its first step in the second functional, once it is predicted to gain under 4 meV more in the first or 8 meV in the second, and that gain is counted. One that runs out of steps may have up to 50 meV left. The size correction (after Kumagai and Oba) uses a static permittivity of 10 to 21 by axis. Of two sites it is on the one that is lowest at a charge of +2, by 0.12 eV in PBEsol. Its other charges were started only there, and on another site its levels may differ.", "Only the nearest neighbours are listed, so longer bonds may be left out. In such a compound of W, HSE06's gap may be too wide as well as too narrow, and the levels' depths err with it. The edges' error also passes into the formation energies of charged states, and of those with a shallow or localised carrier.", "The remaining notes are on the crystal's structure and ground state.", "r²SCAN puts Cu's and Ag's filled d levels too high, so such a compound's gap is typically 0.8 to 1.5 eV too narrow, and can close."], "caution": "Some of these results are doubtful; see the notes after them.", "values": {"host_band_gap_eV": 2.86, "stable_charges": null, "transition_levels": [{"charges": "+2/+1", "above_valence_band_eV": null, "below_conduction_band_eV": null}, {"charges": "+1/0", "above_valence_band_eV": null, "below_conduction_band_eV": null}], "formation_energy_with_fermi_level_at_valence_band_top_eV": {"+2": -0.64, "+1": null, "0": 3.78}, "formation_energy_with_fermi_level_in_mid_gap_eV": null, "growth_for_these_energies": {"chemical_potentials_from_elements_at_0_K_eV": {"Tb": -9.86, "Ag": 0.0}, "in_equilibrium_with": ["elemental Ag", "solid WO₃ from the Materials Project", "solid TbAgW₂O₈ (structure by analogy)"]}, "unpaired_electrons_outside_4f_shells": {"+2": 0, "+1": 1, "0": 0}}, "structure": {"cell": {"a": 6.014, "b": 7.084, "c": 7.605, "alpha": 72.55, "beta": 85.53, "gamma": 76.52}, "sites": [["Ag", "2i", 0.2212, 0.2132, 0.2452], ["Ag", "2i", 0.2237, 0.835, 0.539], ["W", "2i", 0.2321, 0.2465, 0.7239], ["W", "2i", 0.2254, 0.7906, 0.046], ["O", "2i", 0.0733, 0.7865, 0.2954], ["O", "2i", 0.1075, 0.1426, 1.0018], ["O", "2i", 0.1654, 0.5052, 0.6983], ["O", "2i", 0.2771, 0.5361, 0.0686], ["O", "2i", 0.2987, 0.9016, 0.8046], ["O", "2i", 0.3424, 0.2271, 0.5051], ["O", "2i", 0.482, 0.816, 0.1536]], "relaxed_in": "r²SCAN", "starting_structure": "a measured one from the Crystallography Open Database"}, "ground_state": {"method": "r²SCAN", "program": "our DFT code", "energy_above_hull_meV_per_atom": 0, "magnetic_order": "none"}, "notes_on_the_results": {"notes": ["Aligned by the mean electrostatic potential, HSE06's valence-band top lies 0.75 eV below r²SCAN's, and its conduction-band bottom 0.37 eV above r²SCAN's, whose gap is 1.74 eV with the supercell's settings. These values leave out spin–orbit coupling, which narrows the ground state's gap by 0.03 eV. Unless it is said below, a deep level stays put while those edges move, so its depth changes by that edge's shift.", "At a charge of +2, it has 6 O at 2.22 to 2.52 Å, where Ag had 4 O at 2.27 to 2.56 Å, and lies 0.5 Å off the site, and one O atom has moved 0.7 Å towards the defect's site. At a charge of 0, it has 6 O at 2.16 to 2.47 Å, where Ag had 4 O at 2.27 to 2.56 Å, and lies 0.7 Å off the site, and one O atom has moved 0.8 Å towards the defect's site. At a charge of +1 the defect has the localised electron. 43% of its orbital is on one W, with 13% on another W nearby. The first W's 6 bonds to O, of 1.73 to 2.26 Å, change by between −0.01 and +0.05 Å.", "By these energies the crystal can't form from O₂ at 1000 K and 1 bar (−1.10 eV for O), so the growth that needs the least of that gas is taken, whether or not it is the best. The competing phases have Tb only as trivalent, so a real phase with another valence could raise the defect's least cost.", "The following capture's numbers are only for information, and aren't settled, since the energy of one of its two charges isn't. At a charge of +1 the defect can capture a hole from the valence-band top, which frees 2.16 eV. The atoms then move, by 3.0 amu^½ Å in mass-weighted distance, and give 0.62 eV to phonons, so the emission peaks at 1.54 eV. Of that relaxation, 0.21 eV is the correction for the cell's size, mostly for the ions' polarisation beyond it. The motion and its forces are only those within the cell. By the forces that set off that motion, the phonons' mean energy is 64 meV, and so the Huang–Rhys factor is 9.7. That makes the band 0.47 eV wide at half its height in the cold, and 0.51 eV at 300 K. The two states' parabolas cross 0.97 eV up, which is the classical barrier to capture without light. Any error in HSE06's gap passes into these energies.", "The 4f electrons of Tb are held in the core, so any band edge, level or trapping that they would bring is left out. No run was made at a negative charge, since the search stops where PBEsol shows no level of the defect's own for more electrons, so such a state isn't ruled out.", "At a charge of +1 the electron is loosely trapped. In our tests such ones came out up to 1.1 eV deeper than in HSE06, so that charge's energy and levels aren't settled. That charge may be the lowest in mid-gap, so the energy there isn't settled.", "These numbers aren't settled, and are only for information. The charges that came out stable are +2, +1 and 0. With the Fermi level at the valence-band top, the formation energy came out at 1.52 eV at a charge of +1. A localised carrier's energy is from an orbital of the distorted cell without it, and moves with its band edge from r²SCAN to HSE06. Counted from the valence-band top, the runs put the level (+2/+1) at 2.16 eV and the level (+1/0) at 2.26 eV. In mid-gap the formation energy came out at 2.22 eV.", "With the Fermi level less than 0.32 eV above the valence-band top its energy is below zero, so it would form until it had pushed the Fermi level back.", "The remaining notes are on the crystal's structure and ground state.", "The crystal's relaxation moved far from the starting structure."]}, "run_times": {"this_property": ["Our DFT code, r²SCAN single point (22 atoms, 36 k-points): 13 s on 4 vCPUs (Intel Xeon 6975P-C).", "Our DFT code, HSE06 single point with band energies (22 atoms, 36 k-points, bands at 1 k-point): 2.8 min on 16 vCPUs (AMD EPYC).", "Our DFT code, r²SCAN single point with band energies (22 atoms, 72 k-points, bands at 4 k-points): 19 s on 4 vCPUs (AMD EPYC 9R45).", "Our DFT code, r²SCAN DFPT Γ-point phonons, permittivity and Born charges with their ground state (22 atoms, 60 k-points, further k-points of its own for the field's response): 10 s on one H100 GPU.", "pydefect, finite-size charge corrections, 16 runs: 2 to 9 s each on 4 vCPUs (AMD EPYC), summing to 74 s.", "Its runs, timed or not, include those on the perfect crystal, and any on an element, but not those behind its hull of competing phases."]}}